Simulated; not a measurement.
{"title": "SiHCl₂* → SiHCl* + Cl*, at the two atoms of one dimer (Si–SiHCl₂ and Si–H) on Si(001)-2×1", "sort": "decomposition of an adsorbed fragment", "process": "epitaxy on Si from the vapour, or its doping, pretreatment or contamination", "equation": "SiHCl₂* → SiHCl* + Cl*", "surface": "Si(001)-2×1: rows of dimers, eight to a cell. It is clean but for the reacting site. The site is the two atoms of one dimer (Si and Si), of which the first bears SiHCl₂ and the second H. In the equation, * marks a group on the surface.", "series": [{"series": "decomposition of an adsorbed fragment, as the reaction changes (crystal: Si; face: (001)-2×1; cover of the other sites: none; site: the two atoms of one dimer; other atom's group: H)", "what_changes": "the reaction", "here": "SiHCl₂* → SiHCl* + Cl*, at the two atoms of one dimer (Si–SiHCl₂ and Si–H)"}, {"series": "decomposition of an adsorbed fragment, as the crystal changes (reaction: SiHCl₂* → SiHCl* + Cl*; face: (001)-2×1; cover of the other sites: none; site: the two atoms of one dimer; other atom's group: H)", "what_changes": "the crystal", "here": "Si, at the two atoms of one dimer (Si–SiHCl₂ and Si–H)"}, {"series": "decomposition of an adsorbed fragment, as the crystal changes (reaction: SiHCl₂* → SiHCl* + Cl*; face: (001)-2×1; cover of the other sites: none; other atom's group: H; strain: that of growth on Si; at the two atoms of one dimer (Si–SiHCl₂ and Si–H))", "what_changes": "the crystal", "here": "Si"}, {"series": "decomposition of an adsorbed fragment, as the face changes (reaction: SiHCl₂* → SiHCl* + Cl*; crystal: Si; cover of the other sites: none; other atom's group: H)", "what_changes": "the face", "here": "(001)-2×1, at the two atoms of one dimer (Si–SiHCl₂ and Si–H)"}, {"series": "decomposition of an adsorbed fragment, as the site changes (reaction: SiHCl₂* → SiHCl* + Cl*; crystal: Si; face: (001)-2×1; cover of the other sites: none; other atom's group: H)", "what_changes": "the site", "here": "at the two atoms of one dimer (Si–SiHCl₂ and Si–H)"}, {"series": "decomposition of an adsorbed fragment, as the top layers change (reaction: SiHCl₂* → SiHCl* + Cl*; crystal: Si; face: (001)-2×1; cover of the other sites: none; site: the two atoms of one dimer; other atom's group: H)", "what_changes": "the top layers", "here": "the crystal's own, at the two atoms of one dimer (Si–SiHCl₂ and Si–H)"}], "method": {"slab": "The slab has 7 atomic layers, and was built at the bulk's r²SCAN+rVV10 lattice constants. Its lowest two layers are held, as is the underside's ending of H. The top's reconstruction and cover were chosen, and weren't tested against others. For this record DFT relaxed all but the 64 held atoms of the slab's 149 (Si₁₁₃H₃₄Cl₂), in a periodic cell of 15.37 by 15.37 Å at 90° (2.36 nm²) that is 25 Å high.", "dft": "Plane-wave PAW DFT in our DFT code, with a cutoff of 510 eV (around which the plane waves fade out), the single k-point (0.25, 0.25), Gaussian smearing of 0.02 eV and a dipole correction. Structures were converged on r²SCAN+rVV10's own forces, to 0.03 eV/Å unless a doubt says otherwise, by our optimiser, in which a learned potential only chooses the next point. Each energy is then a single point with a search for lower electronic states, magnetic ones included. The values in HSE06-D3(BJ), rev-vdW-DF2 and RPBE are such single points on r²SCAN+rVV10's structures, and not those methods' own minima or saddles. RPBE has no dispersion term, so can put a state that dispersion binds, as it does a large adsorbed molecule, far too high.", "search": "Paths were searched with the potential PET-MAD (PET-MAD-S 1.6, learned from r²SCAN without spin), with D3(BJ) added. From 13 choices of reacting atoms it relaxed 102 poses with the bonds half made, tried to climb from 16 of them to saddles, and drove the bonds from 10 other starts, and found 10 paths, repeats included. The choices were of these sorts: the group's Cl moves to a surface Si atom that is two bonds from its site, and its Si atom bonds to a surface Si atom that is bonded to its site; the group's Cl moves to a surface Si atom that is two bonds from its site, and its Si atom bonds to a surface Si atom that is two bonds from its site; the group's Cl moves to a surface Si atom that is two bonds from its site, and its Si atom bonds to a surface Si atom that is three or more bonds from its site; the group's Cl moves to a surface Si atom that is three or more bonds from its site, and its Si atom bonds to a surface Si atom that is bonded to its site; the group's Cl moves to a surface Si atom that is three or more bonds from its site, and its Si atom bonds to a surface Si atom that is two bonds from its site; the group's Cl moves to a surface Si atom that is three or more bonds from its site, and its Si atom bonds to a surface Si atom that is three or more bonds from its site. 3 of the lowest paths were then tried in DFT. The record gives one that runs downhill from the gas if there is one, and otherwise the lowest, preferring those without side reactions. Each saddle has a negative curvature in DFT, and was followed down on both sides. A lower path, or another reaction altogether, may exist.", "zero_point_terms": "They are harmonic, from the vibrations of 13 atoms at and around the reacting bonds, with all the others held. Each is for r²SCAN+rVV10's own states, and needn't suit a method whose value is between others.", "warnings": "The optimiser's points go through the program's interface for dynamics, which can warn of a trajectory's energy whenever the search jumps to an unrelated structure. A real change of electronic state at a given structure shows against its single point, and is then listed as a doubt."}, "known_errors": ["This sort of step missed our check against measurements. Against a barrier that we estimated from the measured lifetime of SiH₃ on Si(001) and an assumed prefactor, with zero-point terms added and the lowest of our mechanisms, r²SCAN+rVV10 was 0.34 eV too low (36% of its size). On the same structures the error was 0.34 eV (37%) in HSE06-D3(BJ), 0.53 eV (56%) in rev-vdW-DF2, 0.40 eV (43%) in RPBE.", "In 94 random steps of this kind, a second search with two to four times the tries found a path more than 0.1 eV lower, or one with no barrier, in 6, where barriers averaged 1.0 eV. Six slower ones hadn't ended, and neither search can find a mechanism that wasn't among its routes.", "On our structures, mostly of non-metals, VASP's single points repeated 133 of r²SCAN+rVV10's barriers to 0.008 eV on average (1% of their mean size), and 159 reaction energies to 0.012 eV (1%). A finer k-mesh moved such values by under 0.01 eV on average (under 1%), and by 0.17 eV at most.", "Energies are electronic ones, extrapolated to no smearing, with no zero-point, thermal or entropy terms and no spin–orbit coupling. They hold for this slab and coverage, and the slab's size wasn't varied for this case."], "doubts": ["Some of these results are doubtful; see the notes after them."], "reacting_bonds": {"site_and_mechanism": "the group's Cl moves to a surface Si atom that is three or more bonds from its site, and its Si atom bonds to a surface Si atom that is two bonds from its site", "bonds_to_form": ["Cl147–Si10", "Si146–Si15"], "bonds_to_break": ["Si146–Cl147"]}, "outcome": "One saddle was found on the path.", "values": [{"quantity": "barrier", "definition": "The energy of the saddle less that of the surface before the step. The path itself starts 0.03 eV above the latter, and no barrier between those two was calculated.", "eV": {"r²SCAN+rVV10": 0.6, "HSE06-D3(BJ)": 0.62, "rev-vdW-DF2": 0.53, "RPBE": 0.71}, "agreement": "The slab's 3 methods with dispersion span 0.09 eV, or 15% of r²SCAN+rVV10's value.", "zero_point_term_to_add_eV": {"r²SCAN+rVV10": -0.02}}, {"quantity": "reverse barrier", "definition": "The energy of the saddle less that of the path's end.", "eV": {"r²SCAN+rVV10": 1.2, "HSE06-D3(BJ)": 1.1, "rev-vdW-DF2": 0.81, "RPBE": 1.02}, "agreement": "The slab's 3 methods with dispersion span 0.39 eV, or 32% of r²SCAN+rVV10's value.", "zero_point_term_to_add_eV": {"r²SCAN+rVV10": -0.03}}, {"quantity": "reaction energy", "definition": "The energy of the path's end less that of the surface before the step. It's negative where the step releases energy. The product is the minimum in which this path ends, relaxed again from a start with unpaired spins, and may not be the lowest.", "eV": {"r²SCAN+rVV10": -0.6, "HSE06-D3(BJ)": -0.48, "rev-vdW-DF2": -0.28, "RPBE": -0.31}, "agreement": "The slab's 3 methods with dispersion agree on the sign, and span 0.32 eV, or 53% of r²SCAN+rVV10's value. RPBE, without dispersion, has the same sign as r²SCAN+rVV10.", "zero_point_term_to_add_eV": {"r²SCAN+rVV10": 0.01}}, {"quantity": "reaction energy to the lowest product found", "definition": "The same equation's energy, to the lowest product of a separate search over sites and conformers, which a learned potential proposed and DFT relaxed. No path to that product was calculated. This case's series take this value. Its route or site, before it relaxed: the group's Cl moves to a surface Si atom that is three or more bonds from its site, and its Si atom bonds to a surface Si atom that is two bonds from its site. In it Si7 is bonded to Si23, Si146, Si19 and Si8; Si8 is bonded to Cl147, Si24, Si20 and Si7; Si146 is bonded to H149, Cl148, Si7 and Si11; Cl147 is bonded to Si8.", "eV": {"r²SCAN+rVV10": -0.81, "HSE06-D3(BJ)": -0.76, "rev-vdW-DF2": -0.7, "RPBE": -0.75}, "agreement": "The slab's 3 methods with dispersion agree on the sign, and span 0.11 eV, or 14% of r²SCAN+rVV10's value. RPBE, without dispersion, has the same sign as r²SCAN+rVV10."}], "rate_constants": {"about": "log₁₀ of rates in s⁻¹ over one saddle at one site, by harmonic transition-state theory. Each takes its method's energies, and r²SCAN+rVV10's quantum vibrations of the atoms that the zero-point terms cover, with those under 50 cm⁻¹ raised to that. The spread is that of the methods with dispersion. It isn't the whole error, since tunnelling, other paths, anharmonic motion and the other atoms' entropy are left out. None is given where a barrier is too low for the theory, or from a molecule that the method binds by under 3kT. They haven't been checked against measurements, and aren't rates of growth or etching.", "tables": [{"of": "From the surface before the step over the saddle.", "rates": [{"celsius": 400, "log10_per_second": {"r²SCAN+rVV10": 7.9, "HSE06-D3(BJ)": 7.8, "rev-vdW-DF2": 8.4, "RPBE": 7.1}, "spread_in_decades": 0.6}, {"celsius": 600, "log10_per_second": {"r²SCAN+rVV10": 8.9, "HSE06-D3(BJ)": 8.8, "rev-vdW-DF2": 9.3, "RPBE": 8.3}, "spread_in_decades": 0.5}, {"celsius": 800, "log10_per_second": {"r²SCAN+rVV10": 9.6, "HSE06-D3(BJ)": 9.5, "rev-vdW-DF2": 9.9, "RPBE": 9.1}, "spread_in_decades": 0.4}, {"celsius": 1000, "log10_per_second": {"r²SCAN+rVV10": 10.0, "HSE06-D3(BJ)": 9.9, "rev-vdW-DF2": 10.3, "RPBE": 9.6}, "spread_in_decades": 0.4}]}, {"of": "Backwards from the path's end over the saddle.", "rates": [{"celsius": 400, "log10_per_second": {"r²SCAN+rVV10": 4.0, "HSE06-D3(BJ)": 4.8, "rev-vdW-DF2": 6.9, "RPBE": 5.4}, "spread_in_decades": 2.9}, {"celsius": 600, "log10_per_second": {"r²SCAN+rVV10": 6.1, "HSE06-D3(BJ)": 6.7, "rev-vdW-DF2": 8.3, "RPBE": 7.2}, "spread_in_decades": 2.2}, {"celsius": 800, "log10_per_second": {"r²SCAN+rVV10": 7.4, "HSE06-D3(BJ)": 7.9, "rev-vdW-DF2": 9.2, "RPBE": 8.2}, "spread_in_decades": 1.8}, {"celsius": 1000, "log10_per_second": {"r²SCAN+rVV10": 8.3, "HSE06-D3(BJ)": 8.7, "rev-vdW-DF2": 9.8, "RPBE": 9.0}, "spread_in_decades": 1.5}]}]}, "notes": ["The search met a form of the surface 0.08 eV below the one that it began from, and energies count from the lower. A state that doesn't share that form may be too high by about as much.", "HSE06-D3(BJ)'s values are less sure, since the program warned of the surface before the step, the saddle and the path's end (dispersion reference change)."], "states": {"about": "All of these are r²SCAN+rVV10's, unless a key names another method. An atom's number is its place in the cell, and a bonded neighbour is any atom within about 1.3 times the sum of the covalent radii, which at a saddle can be a mere contact. Energies count from the surface before the step, with any arriving gas far away. An imaginary wavenumber is from DFT's curvature along a direction that the optimiser's model gave, so its size is a lower limit. Stiff vibrations are the harmonic ones above 1300 cm⁻¹, of the atoms around the reacting bonds alone. Bader's charges are left out where their basins were doubtful, and on a slab with covalent bonds between like atoms, where their signs can mislead. Löwdin's are on another scale, and are too positive by the electrons that their orbitals miss, as their mean shows. Atoms' moments are Hirshfeld's. A slab's gap and edges are those of the whole thin slab at its k-points, surface states and underside included, so they aren't the material's own. Those points omit Γ, so they can overstate even the slab's gap, and serve only to compare states. The dipole is the whole cell's, and is positive where its positive end is on top.", "in_order": [{"state": "the surface before the step", "is": "a minimum", "energy_eV": 0.0, "lengths_Å": {"Cl147–Si10": 6.13, "Si146–Si15": 4.61, "Si146–Cl147": 2.06}, "stiff_vibrations_per_cm": [2235], "bonded_neighbours_Å": {"Si10": "Si26 2.33, Si22 2.33, Si9 2.34", "Si15": "Si16 2.33, Si31 2.33, Si27 2.33", "Si146": "H149 1.48, Cl147 2.06, Cl148 2.07, Si11 2.33", "Cl147": "Si146 2.06"}, "loewdin_charges_e": {"Si10": 0.25, "Si15": 0.24, "Si146": 0.81, "Cl147": -0.22, "mean of all atoms": 0.04}, "gap_eV": {"r²SCAN+rVV10": 0.65, "HSE06-D3(BJ)": 1.03}, "band_edges_from_the_vacuum_eV": {"r²SCAN+rVV10": {"highest_filled": -5.34, "lowest_empty": -4.69}, "HSE06-D3(BJ)": {"highest_filled": -5.52, "lowest_empty": -4.48}}, "dipole_e_Å": -0.3}, {"state": "the path's start", "is": "a minimum", "energy_eV": 0.03, "lengths_Å": {"Cl147–Si10": 3.59, "Si146–Si15": 4.35, "Si146–Cl147": 2.07}}, {"state": "the saddle", "is": "a saddle", "energy_eV": 0.6, "lengths_Å": {"Cl147–Si10": 2.26, "Si146–Si15": 3.12, "Si146–Cl147": 2.57}, "angles_deg": {"Si146–Cl147–Si10": 115, "Cl147–Si146–Si15": 149}, "imaginary_wavenumber_per_cm": 187, "stiff_vibrations_per_cm": [2211], "bonded_neighbours_Å": {"Si10": "Cl147 2.26, Si22 2.34, Si26 2.35, Si9 2.49", "Si15": "Si16 2.34, Si27 2.39, Si31 2.40", "Si146": "H149 1.48, Cl148 2.03, Cl147 2.57, Si11 2.36", "Cl147": "Si10 2.26, Si146 2.57"}, "loewdin_charges_e": {"Si10": 0.3, "Si15": -0.15, "Si146": 0.68, "Cl147": -0.18, "mean of all atoms": 0.04}, "gap_eV": {"r²SCAN+rVV10": 0.56, "HSE06-D3(BJ)": 0.91}, "dipole_e_Å": -0.22}, {"state": "the path's end", "is": "a minimum", "energy_eV": -0.6, "lengths_Å": {"Cl147–Si10": 2.08, "Si146–Si15": 2.39, "Si146–Cl147": 4.18}, "stiff_vibrations_per_cm": [2161], "bonded_neighbours_Å": {"Si10": "Cl147 2.08, Si22 2.36, Si26 2.36, Si9 2.40", "Si15": "Si27 2.36, Si16 2.38, Si146 2.39, Si31 2.40", "Si146": "H149 1.49, Cl148 2.06, Si15 2.39, Si11 2.40", "Cl147": "Si10 2.08"}, "loewdin_charges_e": {"Si10": 0.38, "Si15": 0.01, "Si146": 0.53, "Cl147": -0.23, "mean of all atoms": 0.04}, "moments_muB": {"cell": 0.0, "Si16": -0.58, "Si9": 0.57}, "gap_eV": {"r²SCAN+rVV10": 0.65, "HSE06-D3(BJ)": 0.97}, "dipole_e_Å": -0.42}]}, "structures": {"about": "Positions in Å of the reacting groups and the atoms that hold them, with the vacuum along +z. The slab is periodic in its plane, so two bonded atoms may be printed a cell apart. The minima and saddles are r²SCAN+rVV10's.", "the path's start": "Si9 0.63 7.69 15.27; Si10 2.86 7.69 14.54; Si11 8.34 7.69 14.94; Si15 8.29 11.52 15.23; Si16 10.50 11.57 14.53; Si22 3.73 5.66 13.79; Si26 3.74 9.72 13.80; Si27 7.80 9.68 13.78; Si31 7.79 13.35 13.81; Si146 7.43 7.68 17.09; Cl147 5.48 7.01 16.91; Cl148 8.45 6.41 18.33; H149 7.35 9.00 17.76", "the saddle": "Si9 0.78 7.69 15.39; Si10 3.20 7.68 14.84; Si11 8.20 7.78 14.86; Si15 8.29 11.37 15.17; Si16 10.53 11.56 14.53; Si22 3.71 5.68 13.74; Si26 3.75 9.70 13.76; Si27 7.82 9.69 13.54; Si31 7.74 13.30 13.85; Si146 6.78 8.92 16.36; Cl147 4.62 7.55 16.59; Cl148 7.05 9.07 18.37; H149 5.85 9.93 15.83", "the path's end": "Si9 0.81 7.69 14.94; Si10 3.21 7.68 14.94; Si11 8.38 7.86 14.97; Si15 8.46 11.32 14.98; Si16 10.83 11.50 14.92; Si22 3.73 5.69 13.79; Si26 3.77 9.67 13.80; Si27 7.86 9.60 13.47; Si31 7.76 13.33 13.89; Si146 7.58 9.61 16.41; Cl147 3.93 7.64 16.90; Cl148 7.90 9.60 18.45; H149 6.11 9.67 16.18"}, "notes_on_the_results": {"doubts": ["A further relaxation, which began with an unpaired electron on each lone dangling bond, lowered the path's end by 0.28 eV in r²SCAN+rVV10, and the values use that form. The way to it wasn't calculated, and any other state with two such bonds may be too high by about as much.", "The program warned of the lowest product in HSE06-D3(BJ) (dispersion reference change)."]}, "run_times": ["relaxations with the learned potential PET-MAD and D3(BJ) (149 atoms): 65 s on 8 vCPUs (AMD EPYC).", "r²SCAN+rVV10 relaxation in our DFT code, with the learned potential PET-MAD choosing the steps, 22 runs (149 to 151 atoms): 69 to 430 s each on 16 vCPUs (AMD EPYC, Intel Xeon).", "r²SCAN+rVV10 single point in our DFT code, with a search for lower electronic states, 26 runs (149 atoms): 161 to 1,467 s each on 16 vCPUs (AMD EPYC, AMD EPYC 9755, Intel Xeon).", "search for the step's paths with the learned potential PET-MAD and D3(BJ) (149 atoms): 2,947 s on 16 vCPUs (Intel Xeon).", "r²SCAN+rVV10 search for saddles and their ends in our DFT code, with the learned potential PET-MAD choosing the steps, 2 runs (149 atoms): 812 to 1,720 s each on 16 vCPUs (AMD EPYC).", "rev-vdW-DF2 single point in our DFT code, with a search for lower electronic states, 2 runs (149 atoms): 102 to 110 s each on 16 vCPUs (AMD EPYC, Intel Xeon).", "RPBE single point in our DFT code, with a search for lower electronic states, 2 runs (149 atoms): 51 to 129 s each on 16 vCPUs (AMD EPYC, Intel Xeon).", "HSE06-D3(BJ) single point in our DFT code, with a search for lower electronic states (149 atoms): 22 s on one H100.", "rev-vdW-DF2 single points on 2 structures in our DFT code, with a search for lower electronic states, 2 runs (149 atoms): 247 to 351 s each on 16 vCPUs (AMD EPYC, Intel Xeon).", "RPBE single points on 2 structures in our DFT code, with a search for lower electronic states, 2 runs (149 atoms): 157 to 196 s each on 16 vCPUs (AMD EPYC).", "HSE06-D3(BJ) single points on 2 structures in our DFT code, with a search for lower electronic states, 2 runs (149 atoms): 48 to 56 s each on one H100.", "r²SCAN+rVV10 force constants by finite differences in our DFT code, 5 runs (149 atoms): 818 to 3,793 s each on 16 vCPUs (AMD EPYC, Intel Xeon).", "search for the lowest product with the learned potential PET-MAD and D3(BJ) (149 atoms): 413 s on 16 vCPUs (Intel Xeon).", "HSE06-D3(BJ) single point in our DFT code, with a search for lower electronic states (149 atoms): 599 s on 16 vCPUs (AMD EPYC)."]}